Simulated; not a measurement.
{"formula": "SrMnOSe", "space_group": "P2_1/m", "property": "lattice thermal conductivity", "of": {"temperature_K": 600}, "method": {"name": "the phonons' Boltzmann equation with three-phonon, four-phonon and isotope scattering but none by spins, and wave-like tunnelling between branches, on forces from r²SCAN", "program": "The DFT code, phono3py 4.13 and FourPhonon 1.3, with our own scripts for the force constants", "known_error": "In our tests near 300 K, some in PBEsol, crystals that were too anharmonic for this method or had imaginary modes came out at 0.3 to 4 times the measured value."}, "notes": ["The crystal is taken as perfectly ordered, and any mixing of its elements on one kind of site, as in a solid solution, would usually lower the conductivity, and greatly if their masses differ widely.", "The forces are those of the antiferromagnetic state that was calculated, at 0 K. Heat that the spins carry is left out, and so is their scattering of phonons. That scattering would lower the lattice's part, above all where the spins are disordered. In our test at 300 K, MnF₂, MnO and MnTe, and NiO and Fe₂O₃ with a U, came out at 0.7 to 1.4 times their measured conductivities, but Cr₂O₃ at 3.4 times.", "Wavevectors q are in the reciprocal axes of the conventional cell.", "The remaining notes are on the crystal's structure and ground state.", "r²SCAN can choose the wrong magnetic order, or give one to a crystal that really has none."], "caution": "Some of these results are doubtful; see the notes after them.", "structure": {"cell": {"a": 6.951, "b": 4.144, "c": 7.058, "beta": 118.63}, "sites": [["Sr", "2e", 0.1257, 0.25, 0.3666], ["Mn", "2e", 0.5602, 0.25, 0.1704], ["O", "2e", 0.8167, 0.25, 0.4401], ["Se", "2e", 0.6797, 0.25, 0.8797]], "relaxed_in": "r²SCAN", "starting_structure": "a calculated one from the Open Quantum Materials Database"}, "values": {"conductivity_W_per_m_K": null}, "ground_state": {"method": "r²SCAN", "program": "dft", "energy_above_hull_meV_per_atom": 70, "magnetic_order": "antiferromagnetic"}, "notes_on_the_results": {"notes": ["The conductivity isn't settled, since in displacements as large as thermal motion's at 600 K the cubic forces are 30.5% of the harmonic ones, and we trust force constants of the lattice at rest only up to 30%. Its phonons' widths are on average 5.1% of their frequencies. The fitted force constants give no imaginary phonon.", "The solution itself came to 1.69 W/(m K), as a mean over directions. That and the figures below may be far off, and count as no values. In our tests, crystals that were too anharmonic mostly came out at 0.4 to 0.9 times their measured conductivities, but CuI at 4 times. The force constants were fitted to the forces in 86 randomly displaced supercells, with Born charges found by perturbation theory with PBEsol+U, on the crystal as relaxed in that, with a U of 3.9 eV on Mn.", "By direction, the solution came to 1.28 W/(m K) along a, 2.13 along b and 1.34 along c, and its principal values are 1.14, 1.80 and 2.13. The lowest lies 27° from a.", "The heat capacity is 1.80 MJ/(m³ K). In displacements as large as classical thermal motion's, the cubic forces are 31% of the harmonic ones. The strongest bonds set that figure, which says little of a loosely held atom. Over all the modes, most of which carry little heat, the phonons' widths are on average 5.1% of their frequencies. Four-phonon collisions make 23% of the scattering of those that carry the heat.", "Half of the heat is carried by phonons below 44 cm⁻¹, and nine tenths below 125, in a spectrum that reaches 630 and whose widest gap runs from 400 to 557. Half is carried by free paths of over 8.2 nm, in modes that hold 2.0% of the heat capacity. Half is carried by phonons that are faster than 1.9 km/s, and half by those that live longer than 3.7 ps. These medians follow whichever modes still carry the heat, so more scattering can raise them.", "By frequency, in steps of 50 cm⁻¹ from zero, the shares of the heat are 57, 27, 8, 1, 1, 0 and 1%, with 4% above 350. By branch, counted from the lowest at each wavevector, the first 6 carry 29, 24, 19, 3, 7 and 3%, and the other 18 together 16%.", "These are the 8 modes with the largest shares of the heat on this mesh of 1,377 wavevectors, each with its number of equivalent wavevectors, its frequency, speed and lifetime, and their joint share: branch 1 at q = (1/9, 0, −1/9), ×2, 10 cm⁻¹, 1.7 km/s, 240 ps, 3.0%; branch 1 at q = (1/9, 1/17, −1/9), ×4, 14 cm⁻¹, 1.9 km/s, 110 ps, 2.9%; branch 1 at q = (0, 0, 1/9), ×2, 12 cm⁻¹, 2.0 km/s, 78 ps, 1.4%; branch 3 at q = (0, 1/17, 0), ×2, 20 cm⁻¹, 4.2 km/s, 22 ps, 1.4%; branch 3 at q = (0, 0, 1/9), ×2, 21 cm⁻¹, 3.6 km/s, 23 ps, 1.3%; branch 2 at q = (0, 1/17, 0), ×2, 11 cm⁻¹, 2.3 km/s, 64 ps, 1.2%; branch 1 at q = (1/9, 2/17, −1/9), ×4, 23 cm⁻¹, 2.1 km/s, 49 ps, 1.2%; branch 2 at q = (1/9, 1/17, 0), ×4, 16 cm⁻¹, 2.3 km/s, 30 ps, 1.1%. The modes nearest Γ also stand for the longer waves that the mesh misses, so their shares, and those of the lowest frequencies, depend on the mesh. The four-phonon rates are sampled at random, so the lifetime and share of a mode that is scattered mostly that way can be far off.", "It would be 34% higher without four-phonon scattering, the same with one isotope of each element, and 2% lower by relaxation times, which treat every collision as resisting the flow. Tunnelling between modes gives 9% of it, or 0.16 W/(m K), which is left out of the shares of the heat above. Our own correction for the longest sound waves, which phono3py's mesh samples poorly, gives 9% of the conductivity. In grains of 100 nm, whose walls scatter every phonon, it is 1.39 W/(m K), or 82% as much. That includes 0.16 W/(m K) of tunnelling, which was calculated again with the walls' scattering added to the modes' widths. Of the heat in those grains, tunnelling aside, half is carried below 52 cm⁻¹ and nine tenths below 140, and the lowest three branches carry 66%. With tunnelling, the conductivity within such a grain is 0.96 W/(m K) along a, 1.79 along b and 1.05 along c. Tunnelling isn't calculated again for the mean values without four-phonon scattering and with one isotope of each element, but is held at 0.16 W/(m K).", "By the fitted force constants, the lowest optical mode at Γ is 74 cm⁻¹, with 42% of its kinetic energy on Sr, 40% on Se and 15% on Mn; and the lowest mode of the waves that double the cell, at q = (1/2, 0, 1/2), is 33 cm⁻¹, with 37% of its kinetic energy on Sr, 30% on Se and 25% on Mn. Under 40 cm⁻¹ the fit can be off by tens of cm⁻¹, and can hide a weak instability. A mode can be low because its atoms are heavy, so these shares needn't show which atom is held most loosely.", "At 600 K its phonons are strongly damped. Heat then also shifts their frequencies, which is left out, and can change the value by a third or more.", "A separate calculation of its harmonic spectrum, by frozen waves, found no imaginary mode at its own wavevectors.", "The remaining notes are on the crystal's structure and ground state.", "The crystal's relaxation began in space group P4/nmm with 8 atoms in the primitive cell, and didn't keep that symmetry.", "The pattern of the opposed spins is in doubt, since the order that was lowest in rougher runs seems to lack a change of structure by which the ground state gained.", "Without a U, the gap in r²SCAN of a compound with moments on an open d shell can be several times too narrow."]}, "run_times": {"this_property": ["Drawing of randomly displaced supercells: 2 s on 4 vCPUs (AMD EPYC).", "r²SCAN single point, 88 runs (spin-polarised): from 12 s (48 atoms, 3 k-points) to 54 s (80 atoms, 6 k-points) on 16 vCPUs (AMD EPYC), summing to 34 min.", "r²SCAN single point, 2 runs (48 atoms, 2 k-points, spin-polarised): 25 s each on 4 vCPUs (AMD EPYC).", "PBEsol+U single point, 2 runs (spin-polarised): 15 s (16 atoms, 24 k-points) and 32 s (8 atoms, 224 k-points) on 4 vCPUs (AMD EPYC).", "PBEsol+U single point (16 atoms, 135 k-points, spin-polarised): 17 s on 16 vCPUs (AMD EPYC).", "PBEsol+U relaxation (16 atoms, 24 k-points, spin-polarised, 6 steps): 19 s on 16 vCPUs (AMD EPYC).", "PBEsol+U single point with band energies (8 atoms, 224 k-points, bands at 113 k-points, spin-polarised): 17 s on 16 vCPUs (AMD EPYC).", "PBEsol+U single point with band energies (8 atoms, 224 k-points, bands at 21 k-points, spin-polarised): 35 s on 4 vCPUs (AMD EPYC).", "PBEsol+U DFPT permittivity and Born charges with their ground state (8 atoms, 96 k-points, further k-points of its own for the field's response, spin-polarised): 48 s on 16 vCPUs (AMD EPYC).", "phono3py and FourPhonon, phonon Boltzmann transport with three-phonon scattering and randomly sampled four-phonon processes, after a fit of force constants to given forces (8 atoms, 1,377 three-phonon q-points): 6.3 min on 16 vCPUs (AMD EPYC).", "Together these used 11 vCPU-hours."]}}